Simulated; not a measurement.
{"formula": "YMg2CBi", "space_group": "P4/mmm", "property": "band gap", "method": {"name": "HSE06, without phonons or spin–orbit coupling, but for the values that name the coupling", "program": "dft", "known_error": "In our tests HSE06 closed several narrow gaps, of up to 0.3 eV, and an optical one of 0.75 eV. A zero can also be false where the real crystal has a lower symmetry."}, "values": {"band_gap_eV": 0.0, "band_gap_with_spin_orbit_eV": 0.0}, "structure": {"cell": {"a": 4.497, "c": 4.989}, "sites": [["Y", "1a", 0, 0, 0], ["Mg", "2e", 0, 0.5, 0.5], ["C", "1b", 0, 0, 0.5], ["Bi", "1c", 0.5, 0.5, 0]], "relaxed_in": "r²SCAN", "starting_structure": "a calculated one from the Alexandria database"}, "ground_state": {"method": "r²SCAN", "program": "dft", "energy_above_hull_meV_per_atom": 30, "band_gap_eV": 0.0, "band_gap_with_spin_orbit_eV": 0.0, "magnetic_order": "none"}, "notes_on_the_results": {"notes": ["When HSE06 is made self-consistent with spin–orbit coupling, there is still no gap."]}, "run_times": {"this_property": ["HSE06 single point with band energies (5 atoms, 216 k-points, bands at 9 k-points): 17 s on 16 vCPUs (AMD EPYC).", "r²SCAN+SOC single point with band energies (5 atoms, 256 k-points, with a search for the band edges over many further k-points): 8 s on 16 vCPUs (AMD EPYC).", "HSE06+SOC single point with band energies (5 atoms, 216 k-points, bands at 4 k-points): 76 s on 16 vCPUs (AMD EPYC).", "Together these used 27 vCPU-minutes."]}}